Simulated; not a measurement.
{"fragment": "Ta(HN(CH3)2)(NH2)", "formula": "TaC2H9N2", "face": "ε-TaN(10-11)", "about": "Part of a network of reactions for the thermal atomic layer deposition of TaN on itself. The slab was cut from the crystal at rev-vdW-DF2's lattice (a = 5.210, c = 2.913 Å), and is 9.2 Å thick, with its lowest 58% of atoms held and N outermost. In rev-vdW-DF2 it had the lowest surface energy of 12 endings with the film's own formula, of 4 low-index faces that aren't polar, each in its smallest cell. In rev-vdW-DF2's tests of this slab with Cl, CO and an adatom, a finer k-mesh than the energies' moved an energy of adsorption by up to 0.02 eV (0.7%), a wider cell (where the site was the same) by 0.006 eV (0.3%), and more held layers by 0.03 eV (1.1%), where the percentages are of those energies' mean size. Vibrations are taken on a rigid slab, so by the reduced mass the stretch of a bond to one of its N, other than H's, can be a quarter or more too low. The film is taken to be this form of the crystal, though it may grow in another, or be amorphous.", "method": "Plane-wave PAW DFT. rev-vdW-DF2 made the structures and vibrations, from starts that learned potentials proposed, and r²SCAN+rVV10, optB88-vdW and RPBE are single points on those structures. optB88-vdW is close kin to rev-vdW-DF2, so their agreement shows little, and RPBE has no dispersion, so it binds large fragments too weakly. A star marks what is adsorbed. Each fragment is alone in its cell on a clean face, where a film that grows is crowded and rough. Energies are electronic, with no zero-point energy unless they say so. The slab is Ta48N48, with its lowest 56 atoms held, in a cell of 1.12 nm² by 27.5 Å, with a dipole correction. Its k-mesh is 2×2 shifted for structures and 3×3 shifted for energies, which are extrapolated from a Gaussian smearing of 0.2 eV. Each energy had a search for lower electronic states. rev-vdW-DF2's also tested for a magnet, and the other methods have spin only where it found one. Free molecules and solids were relaxed in rev-vdW-DF2 too, in cells and meshes of their own, and each method has one cutoff for them and the slab. Atoms count as bonded within 1.22 times the sum of their covalent radii plus 0.1 Å, and hollows of different stacking aren't told apart. Wavenumbers are with the slab held still, so by the reduced mass the stretch of a bond to one of its atoms is too low, by up to about half where that atom is much the lighter.", "search": "The learned potential PET-MAD relaxed 112 starts, which were made by docking it at random sites. It then tried 96 changes to the lowest. Another learned potential relaxed 144 more starts. DFT relaxed 5 of the proposed structures.", "known_errors": ["Against 9 binding energies of H, O and small molecules on Ru, Rh and Ir, derived from measurements, the mean absolute error was 0.33 eV (29% of the mean size) in rev-vdW-DF2, 0.49 (43%) in r²SCAN+rVV10, 0.33 (29%) in optB88-vdW and 0.29 (25%) in RPBE. In rev-vdW-DF2, all of them were too strong. RPBE's error is mostly that of NH₃ and two alkanes, which it binds too weakly or not at all. In rev-vdW-DF2, 7 differences between them of over 0.2 eV (0.61 on average) were 25% off, and 100% had the right sign. So rev-vdW-DF2 missed our pass mark (0.2 eV and 25%, with differences under 50% off and 85% right in sign). Trends between faces are barely tested. No measured case had a halogen, a precursor or a large ligand, or was on Mo or a compound.", "In all 26 whole reactions that were checked against tabulated enthalpies (of metal halides, carbonyls and RuO₄), all four methods put the way from the gaseous precursor to the film too far uphill, by a mean 1.6 to 1.9 eV a molecule (47% to 57% of the mean size). Their spread doesn't show this error, and how it's shared among the steps is unknown.", "A random 75 early fragments were searched again, about three times as hard and from another seed. In rev-vdW-DF2 that found a state over 0.1 eV lower (3% of a mean formation energy) in 6 of them, by at most 0.8 eV. The larger ones among them had had about 50 to 65 starts on PET-MAD, where later ones have 112."], "first_starts_that_became_something_else_on_PET-MAD": {"Ta(HN(CH3)2)* + NH2*": 7, "TaH(CH3NHCH2)(NH2)*": 1}, "formation_energy_eV": {"reaction": "Ta(solid) + 2 CH4(g) + 2 NH3(g) → Ta(HN(CH3)2)(NH2)* + 2.5 H2(g)", "rev-vdW-DF2": -0.35, "r²SCAN+rVV10": -0.31, "optB88-vdW": -0.51, "RPBE": 1.12, "range": "1.63 eV, 285% of their mean size (0.20 eV without RPBE)", "signs": "differ, but only by RPBE's"}, "in_rev-vdW-DF2": {"bonded": "Ta to 2 N and 4 Ta; N to 1 Ta", "bonds_to_the_slab_Å": {"Ta1–N(s)": [2.03, 2.09], "Ta1–Ta(s)": [2.83, 2.83, 3.17, 3.19], "N12–Ta(s)": [2.44]}, "own_bonds_Å": {"Ta1–N6": 2.29, "C2–N6": 1.48, "N6–C8": 1.48, "Ta1–N12": 2.09}, "bader_charge_e": 0.87, "bader_charges_e": {"Ta1": 1.41, "C2": 0.29, "N6": -1.05, "C8": 0.3, "N12": -1.31}, "work_function_eV": {"clean": 4.28, "with_it": 2.77}, "d_band_centre_of_the_bonded_atoms_when_clean_eV": 0.95, "largest_move_of_a_slab_atom_Å": 0.2, "wavenumbers_cm-1": "32 56 64 102 127 141 175 187 202 220 237 246 354 422 525 563 637 690 869 952 997 1045 1101 1188 1221 1382 1392 1412 1433 1446 1450 1456 1475 2919 2925 2997 3002 3030 3036 3300 3336 3422", "poses_and_their_eV_above_it_on_the_structures_mesh": [["Ta to 2 N and 4 Ta; N to 1 Ta", 0.0], ["Ta to 2 N and 4 Ta; N to 1 Ta", 0.12], ["Ta to 2 N and 4 Ta; N to 1 Ta", 0.15]], "structure_Å": "Ta1 0.00 0.00 0.96; C2 -1.02 -1.24 3.67; H3 -1.90 -1.46 3.05; H4 -0.98 -1.97 4.50; H5 -1.11 -0.23 4.08; N6 0.19 -1.32 2.83; H7 0.23 -2.25 2.38; C8 1.44 -1.14 3.61; H9 1.48 -1.84 4.45; H10 2.30 -1.29 2.94; H11 1.47 -0.11 3.99; N12 0.26 1.97 1.60; H13 1.16 2.32 1.94; H14 -0.49 2.58 1.94; Ta(s) -1.73 0.08 -1.28; Ta(s) 0.26 -2.60 -0.87; Ta(s) 0.26 2.66 -0.74; N(s) 0.33 0.58 -0.95; Ta(s) 2.42 -0.04 -0.50; N(s) -1.22 -1.50 0.17"}, "run_times": ["a search for a fragment's poses with the learned potential PET-MAD (110 atoms): 1,408 s on 16 vCPUs (Intel Xeon).", "relaxations with a learned potential, and not DFT (110 atoms): 20 s on one shared H100.", "rev-vdW-DF2 relaxation of a slab, 6 runs (96 to 110 atoms): 72 to 1,880 s each on 16 vCPUs (AMD EPYC, Intel Xeon).", "rev-vdW-DF2 single point on a slab, with a search for lower electronic states, 3 runs (96 to 110 atoms): 88 to 740 s each on 16 vCPUs (AMD EPYC, Intel Xeon).", "r²SCAN+rVV10 single point on a slab, with a search for lower electronic states, 2 runs (96 to 110 atoms): 280 s each on 16 vCPUs (AMD EPYC).", "optB88-vdW single point on a slab, with a search for lower electronic states, 2 runs (96 to 110 atoms): 127 to 156 s each on 16 vCPUs (Intel Xeon).", "RPBE single point on a slab, with a search for lower electronic states, 2 runs (96 to 110 atoms): 85 to 103 s each on 16 vCPUs (AMD EPYC, Intel Xeon).", "rev-vdW-DF2 force constants of an adsorbate by finite differences in the DFT code, 3 runs (110 atoms): 920 to 1,765 s each on 16 vCPUs (AMD EPYC, Intel Xeon)."]}